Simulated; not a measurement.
{"material": "amorphous SiO₂/largely crystalline HfO₂ with an oxide layer of 75% Be and 25% Y", "family": "dipole layers between amorphous silica and largely crystalline hafnia", "design": {"dopant": "Be", "codopant": "Y", "share": 25}, "added_cations_1e14_per_cm2": {"Be": 5.44, "Y": 1.81}, "method": "Learned potentials made this structure. NEP89 quenched the two films, and PET-MAD relaxed them, and then, with every mass set to 25 u, melted the middle of the stack at 5000 K, held it at 3200 K for 4.5 ps, cooled it to 1400 K in 9 ps and then to 100 K, and relaxed it. r²SCAN at 500 eV (PAW, Γ point, dipole correction) then relaxed it for up to 12 steps, towards 0.12 eV/Å. Atoms tagged 0 stayed where the potentials put them, and those tagged 2 moved as one body. The undoped stacks' and crystalline oxides' values were calculated beforehand in the DFT code, with the same PAW files. A threshold shift is the vacuum step of a blank, which is the same stack with a layer of HfO₂, less this stack's.", "check_against_measurements": "This method missed its check: for six elements, differences between mean shifts were 0.32 V off, where 0.25 was allowed and predicting no change gives 0.44. That supports a large change's direction, and not its size. The other quantities are unchecked. No measured shift was compared for Be. Measured with Y alone, in other stacks: −0.14 V for 0.1 nm of its oxide, and −0.22 V for 0.7 nm (Zheng et al., IEEE Transactions on Electron Devices, 2022).", "limits": "There is no silicon channel, gate metal or fixed charge, and the layer was put at the interface by hand. The potentials have no explicit long-range electrostatics. PET-MAD's energies favour large dipoles more than r²SCAN's do, so it probably exaggerates differences between layers. The slab's free faces can set its gap. The melt's height is fixed by an assumed volume for each oxide, which the added thickness mostly repeats.", "note": "This is one small glass. Its step scatters from glass to glass by 0.6 to 1.2 V, depending on the layer, so only the mean of many is a prediction. A state's shares are as the DFT code divides it among the atoms, and another division would give other shares.", "zero_of_the_shifts": "The blank only adds HfO₂ to HfO₂, which should shift nothing, yet its vacuum step lies 0.26 ± 0.05 V from that of the stack with no layer, for an unknown cause. So the zero of these shifts is unsure by about that much, and those from the blank were mostly more negative than the measured ones. This layer's mean shift is negative from the blank and positive from the stack with no layer, so the calculation doesn't show which way it moves a threshold.", "threshold_shift_of_all_cells_V": {"mean": -0.084, "standard_error": 0.073, "cells": 128, "mean_from_the_stack_with_no_layer": 0.18}, "r2SCAN": {"vacuum_step_hafnia_less_silica_eV": -2.408, "slab_gap_eV": 3.447, "highest_filled_state_shares": {"Si": 0.03, "O": 0.94, "Hf": 0.0, "Be": 0.0, "Y": 0.02}, "lowest_empty_state_shares": {"Si": 0.0, "O": 0.39, "Hf": 0.6, "Be": 0.0, "Y": 0.0}, "threshold_shift_V": 0.386, "largest_force_left_eV_per_angstrom": 0.35, "dopants": {"Be": {"effective_coordination_number": 3.21, "oxygen_bond_angstrom": 1.577, "share_of_its_oxygens_on_Si": 0.59, "share_of_its_oxygens_on_Hf": 0.53}, "Y": {"effective_coordination_number": 5.3, "oxygen_bond_angstrom": 2.257, "share_of_its_oxygens_on_Si": 0.55, "share_of_its_oxygens_on_Hf": 0.36}}, "Si_O_Si_bridges": 38, "oxygens_on_one_Si": 20, "O_O_bonds": 0}, "structure_from_the_learned_potentials": {"cell_angstrom": [10.5, 10.5, 28.0], "elements": "Si O Si O Si O Si Si O O O Si O Si O O O Si O O O O Si O Si O O O O Si O O O O O O Si Si Si Si Si O O O O O Si O O O O O O O O O Si O O O Si Si O O O Si O Si O O Si Si O O Hf Hf O O Hf O Hf O O O O Hf Hf O Hf O Hf O O Hf O O O O O Hf O Hf O O O O Hf O O O O Hf O O Hf O O Hf Hf O O Hf O Hf Hf O Hf O O O Hf O O O Hf O O O O O O Hf Hf O Be Y Be Y O O O O O O O Be Be O Be O Be", "tags": "01010000111111011111110110011001001011101000011110000010000101001101001012122112212112211222111221112121111122121111221112221212122122122212122211111111111111111", "positions_angstrom": [[3.743, 9.258, 7.283], [5.197, 3.46, 10.987], [0.996, 9.025, 6.442], [4.064, 1.182, 10.712], [5.669, 6.847, 7.45], [3.729, 0.395, 7.497], [1.188, 6.043, 6.123], [9.689, 3.949, 5.891], [7.785, 4.222, 14.594], [6.134, 5.005, 12.778], [6.66, 8.648, 18.973], [8.693, 0.723, 9.175], [9.014, 9.646, 9.302], [1.238, 3.819, 11.01], [6.398, 7.084, 8.875], [10.399, 4.914, 14.479], [7.829, 3.222, 12.035], [6.645, 5.445, 14.27], [0.304, 4.624, 9.945], [5.533, 9.281, 14.682], [6.012, 8.662, 11.97], [0.216, 2.628, 11.504], [3.985, 4.706, 6.244], [10.416, 0.115, 12.487], [4.475, 1.14, 12.318], [5.349, 4.508, 5.318], [6.988, 3.467, 7.152], [8.943, 1.342, 10.63], [2.036, 6.436, 14.244], [10.188, 5.199, 8.557], [9.614, 4.097, 7.518], [0.784, 8.526, 13.456], [8.946, 6.193, 8.841], [3.477, 3.138, 6.482], [1.555, 4.658, 12.362], [4.702, 2.614, 8.564], [6.577, 4.159, 11.471], [9.31, 3.899, 15.085], [4.112, 2.7, 10.073], [4.295, 1.884, 7.18], [10.215, 8.945, 12.3], [2.595, 9.152, 6.134], [4.532, 5.652, 7.494], [8.241, 4.316, 5.186], [0.747, 9.041, 8.053], [2.619, 3.347, 10.268], [1.464, 4.98, 13.957], [7.948, 7.128, 11.05], [8.541, 7.504, 16.931], [8.18, 1.117, 6.148], [0.695, 7.567, 5.775], [9.844, 1.242, 8.157], [0.072, 10.287, 5.954], [0.232, 5.026, 5.305], [0.171, 8.421, 10.825], [2.716, 5.594, 5.719], [6.854, 4.629, 6.0], [5.634, 1.477, 6.367], [7.288, 1.22, 8.558], [8.136, 0.351, 14.3], [9.772, 1.103, 6.506], [4.203, 9.47, 15.594], [5.046, 8.304, 6.947], [3.22, 8.6, 8.676], [7.126, 4.864, 10.141], [7.613, 6.372, 9.736], [6.85, 6.189, 6.51], [0.167, 9.436, 9.503], [0.929, 5.877, 7.734], [10.278, 2.436, 5.707], [2.282, 7.894, 13.616], [7.044, 1.832, 7.062], [3.036, 7.778, 12.219], [3.094, 3.054, 20.802], [3.19, 2.284, 15.099], [1.845, 6.546, 22.388], [5.949, 4.801, 22.812], [8.736, 8.661, 12.866], [3.232, 9.823, 18.616], [0.699, 4.797, 22.814], [1.846, 3.048, 22.388], [3.997, 1.236, 18.93], [8.344, 3.048, 20.802], [3.888, 0.51, 16.142], [1.521, 2.946, 17.594], [9.757, 8.296, 21.284], [7.096, 3.049, 22.388], [4.413, 4.907, 19.105], [3.069, 3.217, 18.682], [0.701, 8.297, 22.808], [4.508, 8.3, 21.284], [5.623, 10.05, 20.998], [9.415, 3.81, 16.707], [7.232, 2.008, 13.879], [2.96, 8.752, 14.862], [0.701, 1.299, 22.811], [8.343, 6.552, 20.801], [9.35, 1.323, 19.046], [9.759, 4.608, 19.145], [5.719, 1.444, 17.098], [3.142, 4.802, 22.76], [7.896, 10.337, 18.769], [0.371, 6.545, 20.998], [1.48, 9.464, 18.037], [4.056, 8.062, 19.232], [7.254, 4.934, 18.714], [5.683, 4.771, 17.351], [9.41, 8.438, 19.103], [0.374, 3.049, 20.998], [3.092, 10.048, 20.8], [4.482, 8.953, 17.12], [9.758, 4.797, 21.285], [2.09, 5.116, 18.868], [7.091, 10.443, 16.901], [10.459, 8.328, 17.318], [0.735, 6.593, 16.998], [8.393, 1.302, 22.759], [1.844, 10.047, 22.385], [0.556, 4.744, 17.648], [5.92, 6.749, 17.626], [4.254, 3.151, 17.04], [9.758, 1.299, 21.284], [5.95, 1.299, 22.813], [7.094, 6.55, 22.387], [10.28, 0.543, 14.481], [3.143, 8.299, 22.758], [7.725, 6.958, 18.665], [3.142, 1.3, 22.753], [9.432, 2.422, 14.434], [8.39, 4.8, 22.756], [4.508, 4.8, 21.285], [5.716, 1.982, 15.12], [8.393, 8.299, 22.76], [8.342, 10.05, 20.802], [8.29, 3.111, 18.627], [5.622, 3.049, 20.999], [3.093, 6.549, 20.801], [5.951, 8.302, 22.811], [3.634, 2.184, 13.199], [0.369, 10.048, 20.998], [0.9, 0.244, 10.09], [4.51, 1.299, 21.282], [7.096, 10.049, 22.389], [5.622, 6.551, 20.997], [5.327, 9.316, 13.13], [7.772, 8.79, 15.153], [3.211, 6.078, 19.31], [4.034, 8.866, 10.726], [6.899, 3.096, 17.119], [6.068, 1.26, 12.485], [6.76, 1.457, 18.979], [1.52, 1.262, 14.956], [7.252, 6.894, 14.283], [5.545, 5.144, 15.407], [9.941, 9.57, 15.818], [0.122, 1.029, 11.143], [5.315, 8.058, 18.174], [4.069, 10.121, 12.666], [7.468, 8.113, 12.036], [2.281, 4.021, 14.951], [9.098, 2.661, 11.347]]}, "structure_after_r2SCAN": {"cell_angstrom": [10.5, 10.5, 28.0], "elements": "Si O Si O Si O Si Si O O O Si O Si O O O Si O O O O Si O Si O O O O Si O O O O O O Si Si Si Si Si O O O O O Si O O O O O O O O O Si O O O Si Si O O O Si O Si O O Si Si O O Hf Hf O O Hf O Hf O O O O Hf Hf O Hf O Hf O O Hf O O O O O Hf O Hf O O O O Hf O O O O Hf O O Hf O O Hf Hf O O Hf O Hf Hf O Hf O O O Hf O O O Hf O O O O O O Hf Hf O Be Y Be Y O O O O O O O Be Be O Be O Be", "tags": "01010000111111011111110110011001001011101000011110000010000101001101001012122112212112211222111221112121111122121111221112221212122122122212122211111111111111111", "positions_angstrom": [[3.743, 9.258, 7.283], [5.086, 3.434, 10.966], [0.996, 9.025, 6.442], [3.846, 1.238, 10.685], [5.669, 6.847, 7.45], [3.729, 0.395, 7.497], [1.188, 6.043, 6.123], [9.689, 3.949, 5.891], [7.764, 4.274, 14.412], [6.062, 4.968, 12.597], [6.905, 8.553, 18.725], [8.689, 0.677, 9.151], [8.994, 9.597, 9.253], [1.206, 3.779, 10.952], [6.398, 7.084, 8.875], [10.301, 4.983, 14.163], [7.763, 3.188, 11.849], [6.602, 5.438, 14.039], [0.235, 4.639, 9.976], [5.632, 9.371, 14.467], [6.116, 8.579, 11.884], [0.198, 2.575, 11.438], [3.985, 4.706, 6.244], [10.466, -0.025, 12.43], [4.304, 1.053, 12.237], [5.349, 4.508, 5.318], [6.988, 3.467, 7.152], [8.928, 1.251, 10.638], [2.18, 6.3, 14.18], [10.188, 5.199, 8.557], [9.614, 4.097, 7.518], [0.893, 8.34, 13.339], [8.946, 6.193, 8.841], [3.477, 3.138, 6.482], [1.641, 4.529, 12.323], [4.702, 2.614, 8.564], [6.506, 4.118, 11.294], [9.294, 3.895, 14.793], [4.016, 2.708, 10.02], [4.295, 1.884, 7.18], [10.275, 8.796, 12.25], [2.595, 9.152, 6.134], [4.532, 5.652, 7.494], [8.241, 4.316, 5.186], [0.747, 9.041, 8.053], [2.543, 3.4, 10.112], [1.423, 4.933, 13.874], [7.905, 6.836, 11.144], [8.702, 7.336, 16.652], [8.18, 1.117, 6.148], [0.695, 7.567, 5.775], [9.844, 1.242, 8.157], [0.072, 10.287, 5.954], [0.232, 5.026, 5.305], [0.152, 8.313, 10.75], [2.716, 5.594, 5.719], [6.854, 4.629, 6.0], [5.634, 1.477, 6.367], [7.288, 1.22, 8.558], [8.128, 0.277, 14.094], [9.772, 1.103, 6.506], [4.31, 9.418, 15.381], [5.046, 8.304, 6.947], [3.22, 8.6, 8.676], [7.004, 4.779, 9.925], [7.596, 6.296, 9.718], [6.85, 6.189, 6.51], [0.145, 9.388, 9.483], [0.929, 5.877, 7.734], [10.278, 2.436, 5.707], [2.4, 7.736, 13.479], [7.044, 1.832, 7.062], [3.125, 7.527, 12.087], [3.328, 2.935, 20.529], [2.994, 2.19, 15.176], [2.079, 6.427, 22.115], [6.182, 4.682, 22.539], [8.828, 8.495, 12.872], [3.433, 9.716, 18.329], [0.932, 4.678, 22.542], [2.08, 2.929, 22.115], [4.246, 1.134, 18.694], [8.577, 2.929, 20.529], [3.896, 0.415, 16.02], [1.767, 2.655, 17.332], [9.991, 8.177, 21.011], [7.329, 2.93, 22.116], [4.588, 4.786, 18.867], [3.264, 3.059, 18.454], [0.935, 8.178, 22.536], [4.742, 8.181, 21.011], [5.856, 9.931, 20.726], [9.541, 3.702, 16.402], [7.209, 1.907, 13.618], [3.094, 8.626, 14.695], [0.934, 1.18, 22.538], [8.576, 6.433, 20.529], [9.579, 1.222, 18.776], [10.019, 4.439, 18.828], [5.88, 1.342, 16.9], [3.375, 4.683, 22.487], [8.128, 10.243, 18.493], [0.605, 6.426, 20.726], [1.702, 9.218, 17.784], [4.31, 8.034, 18.986], [7.452, 4.828, 18.497], [5.85, 4.684, 17.132], [9.644, 8.28, 18.828], [0.607, 2.93, 20.725], [3.326, 9.929, 20.528], [4.728, 8.877, 16.866], [9.992, 4.678, 21.012], [2.249, 4.931, 18.553], [7.245, 10.347, 16.672], [10.629, 8.167, 17.036], [0.852, 6.403, 16.714], [8.626, 1.183, 22.487], [2.078, 9.928, 22.112], [0.787, 4.527, 17.239], [6.113, 6.65, 17.435], [4.404, 3.081, 16.811], [9.992, 1.18, 21.011], [6.184, 1.18, 22.541], [7.328, 6.43, 22.114], [10.189, 0.499, 14.355], [3.376, 8.18, 22.486], [7.936, 6.84, 18.417], [3.376, 1.182, 22.48], [9.399, 2.419, 14.128], [8.623, 4.681, 22.484], [4.742, 4.681, 21.012], [5.874, 1.882, 14.986], [8.627, 8.18, 22.487], [8.576, 9.931, 20.53], [8.503, 3.023, 18.368], [5.856, 2.93, 20.727], [3.327, 6.43, 20.529], [6.185, 8.183, 22.538], [3.54, 2.002, 13.297], [0.603, 9.929, 20.725], [0.86, 0.193, 10.065], [4.744, 1.18, 21.01], [7.33, 9.93, 22.116], [5.855, 6.432, 20.724], [5.443, 9.411, 12.916], [7.819, 8.726, 14.998], [3.348, 5.845, 19.07], [4.21, 8.56, 10.637], [7.04, 3.006, 16.932], [5.92, 1.139, 12.362], [6.982, 1.328, 18.753], [1.41, 1.142, 14.954], [7.14, 6.921, 13.92], [5.553, 5.173, 15.228], [9.946, 9.524, 15.701], [0.097, 0.954, 11.114], [5.55, 7.992, 17.943], [4.032, 9.978, 12.456], [7.448, 7.772, 12.226], [1.952, 3.946, 15.064], [9.087, 2.627, 11.246]]}, "run_times": ["melt and quench of 2 cells with the learned potential PET-MAD, 64 runs (161 atoms): 2,073 to 7,025 s each on 4 vCPUs (AMD EPYC, Intel Xeon).", "r²SCAN relaxation, 128 runs (161 atoms): 112 to 794 s each on 16 vCPUs (AMD EPYC, Intel Xeon).", "HSE06 single point, 4 runs (161 atoms): 350 to 705 s each on 16 vCPUs (AMD EPYC, Intel Xeon)."]}